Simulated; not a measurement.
{"formula": "K3Au3Sb2", "space_group": "R-3m", "property": "point defect", "of": {"defect": "interstitial H"}, "method": {"name": "DD-RSH-CAM supercell at one k-point, with the atoms held where r²SCAN+rVV10 left them after a search in PBEsol, and corrected for its size", "program": "Our DFT code for the hybrid's energies, with VASP 6.6.1 for the search and the defect's orbitals, our DFT code for the band gap and the permittivities, and pydefect 0.10.1 for the correction", "known_error": "Hydrogen's levels were 0.13 eV from measured ones on average in eight semiconductors. Those checks against measurement, and any on this hybrid's levels in the notes, took its energies from VASP, and weren't repeated with our DFT code's, which are used here."}, "notes": ["Charges from +1 to −1 were calculated, in a supercell of 48 atoms whose images lie 11.8 Å apart. There, at one mean-value k-point, away from Γ, VASP relaxed eleven defect structures with PBEsol, and then, with r²SCAN+rVV10, the best at each charge that the defect held. A relaxation stops, often at its first step in the second functional, once it is predicted to gain under 4 meV more in the first or 8 meV in the second, and that gain is counted. One that runs out of steps may have up to 50 meV left. The size correction (after Kumagai and Oba) uses a static permittivity of 14.5 to 17.2 by axis.", "Only its likeliest places were calculated, so a lower one may have been missed. Only the nearest neighbours are listed, so longer bonds may be left out.", "The remaining notes are on the crystal's structure and ground state.", "Without spin–orbit coupling, a narrow gap in r²SCAN+rVV10 of a compound of Sb, Te, Hg or Tl can be too wide as well as too narrow.", "With spin–orbit coupling a gap in r²SCAN+rVV10 is usually too narrow, so it needn't be nearer the real one than the gap without."], "values": {"host_band_gap_eV": 1.57, "stable_charges": [1, -1], "further_charges_may_be_stable": true, "transition_levels": [{"charges": "+1/-1", "above_valence_band_eV": 1.16, "below_conduction_band_eV": 0.41}]}, "structure": {"cell": {"a": 6.154, "c": 21.542}, "sites": [["K", "3a", 0, 0, 0], ["K", "6c", 0, 0, 0.4204], ["Au", "9d", 0.5, 0, 0.5], ["Sb", "6c", 0, 0, 0.2599]], "relaxed_in": "r²SCAN+rVV10", "starting_structure": "a measured one from the Crystallography Open Database"}, "ground_state": {"method": "r²SCAN+rVV10", "program": "our DFT code", "energy_above_hull_meV_per_atom": 0, "magnetic_order": "none"}, "notes_on_the_results": {"notes": ["VASP then ran DD-RSH-CAM on three of the defect's structures and on the perfect cell, with the atoms held. Those are the states that were stable in r²SCAN or might become so, and the hybrid hasn't tested any other charge. The valence-band top is the perfect cell's highest level, moved by r²SCAN's step from its k-point to the true top, and the gap of 1.6 eV is DD-RSH-CAM's by our DFT code. These values leave out spin–orbit coupling, which narrows the ground state's gap by 0.31 eV. DD-RSH-CAM's share of exact exchange falls from 100% at short range to 10% at long range, which is the inverse of the crystal's electronic permittivity, and is half way between at 0.4 Å. Where a band edge is made of d levels whose shell isn't full, DD-RSH-CAM's gap can be far too wide: by 1 to 3 eV in the monoxides from MnO to NiO (Liu et al., 2020, J. Phys.: Condens. Matter 32, 015502). In our tests it is 0.7 eV too wide in TiO₂, whose shell is empty, and in LiCoO₂, whose cobalt has no moment, it is 6.5 eV where HSE06 gives 4.2. Our DFT code then ran each of VASP's DD-RSH-CAM supercells again, with its own PAW files, starting from VASP's spins, and sought no other spin. The hybrid's energies and forces, the potentials for its size corrections and the perfect cell's levels are all our DFT code's. VASP's runs give only the shapes and heights of the defect's orbitals, which decide whether a state counts, and the atoms' shares of the spin.", "As the Fermi level rises through the gap, the defect's charge goes from +1 to −1. (+1/−1) lies 1.16 eV above the valence-band top and 0.41 eV below the conduction-band bottom. It takes more than one electron at once, but there the charge 0 lies 0.08 eV higher, so near that a negative U isn't shown.", "Counting from the valence-band top, the study from r²SCAN+rVV10's energies, in HSE06's gap of 1.4 eV, has (+1/0) at 1.03 eV; (0/−1) at 1.14 eV. That puts (+1/0) 0.37 eV and (0/−1) 0.26 eV below HSE06's conduction-band bottom.", "At a charge of +1, it has 1 Sb at 1.79 Å, and one Au atom has moved 1.0 Å off its site. At a charge of −1, it has 2 Au at 1.85 Å and 2 K at 2.50 to 2.76 Å."]}, "run_times": {"this_property": ["Our DFT code, r²SCAN DFPT permittivity and Born charges with their ground state (8 atoms, 108 k-points, 7×7×7 k-mesh for the density and further k-points of its own for the field's response): 98 s on 16 vCPUs (AMD EPYC).", "Our DFT code, RPA@r²SCAN dielectric matrix at one q-point with its ground state (8 atoms, 4 k-points, 983 empty bands, 150 eV screening cutoff): 15 s on 16 vCPUs (Intel Xeon).", "Our DFT code, DD-RSH-CAM single point (8 atoms, 108 k-points): 61 s on 16 vCPUs (Intel Xeon).", "Our DFT code, DD-RSH-CAM's screened stand-in single point with band energies (8 atoms, 108 k-points, bands at 2 k-points): 2.2 min on 16 vCPUs (Intel Xeon).", "Our DFT code, r²SCAN single point, 2 runs (8 atoms): 7 s (50 k-points) and 10 s (196 k-points) on 4 vCPUs (AMD EPYC).", "Our DFT code, r²SCAN single point with band energies, 2 runs (8 atoms, 50 k-points): 9 s (bands at 26 k-points) and 13 s (bands at 48 k-points) on 4 vCPUs (AMD EPYC).", "Our DFT code, HSE06 single point with band energies (8 atoms, 108 k-points, bands at 2 k-points): 86 s on 16 vCPUs (Intel Xeon).", "Our DFT code, r²SCAN single point with band energies (8 atoms, 108 k-points, bands at 4 k-points): 8 s on 4 vCPUs (Intel Xeon).", "Our DFT code, r²SCAN DFPT Γ-point phonons, permittivity and Born charges with their ground state (8 atoms, 108 k-points, 7×7×7 k-mesh for the density and further k-points of its own for the field's response): 2.6 min on 16 vCPUs (Intel Xeon).", "pydefect, finite-size charge corrections, 15 runs: 2 to 3 s each on 4 vCPUs, summing to 35 s.", "Our DFT code, DD-RSH-CAM single point of a supercell, 4 runs (1 k-point): from 9.8 min (49 atoms) to 19 min (49 atoms, spin-polarised) on 4 vCPUs (Intel Xeon), summing to 52 min.", "Its runs, timed or not, include those on the perfect crystal, and the semilocal search for the defect's structures."]}}